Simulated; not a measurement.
{"formula": "Mg8ZnN6", "space_group": "P6_3/mcm", "property": "band gap", "method": {"name": "HSE06, without phonons or spin–orbit coupling, but for the values that name the coupling", "program": "dft", "known_error": "In our tests on 150 semiconductors to which it gave 1 to 4 eV, HSE06 missed the measured gap by 0.3 eV on average, and was up to about 1 eV too narrow in ionic ones."}, "values": {"band_gap_eV": 2.18, "gap_type": "direct", "valence_top_at": "Γ", "conduction_bottom_at": "Γ", "least_direct_gap_eV": 2.18, "band_gap_with_spin_orbit_eV": 2.17}, "structure": {"cell": {"a": 5.941, "c": 12.168}, "sites": [["Mg", "4c", "1/3", "2/3", 0.25], ["Mg", "12k", 0.3288, 0, 0.0796], ["Zn", "2a", 0, 0, 0.25], ["N", "2b", 0, 0, 0], ["N", "4d", "1/3", "2/3", 0], ["N", "6g", 0.3304, 0, 0.25]], "relaxed_in": "r²SCAN", "starting_structure": "a calculated one from the Alexandria database"}, "ground_state": {"method": "r²SCAN", "program": "dft", "energy_above_hull_meV_per_atom": 51, "band_gap_eV": 1.53, "magnetic_order": "none"}, "notes_on_the_results": {"notes": ["The gap with spin–orbit coupling is HSE06's, less the 0.01 eV that the coupling takes from the gap in r²SCAN on this structure."]}, "run_times": {"this_property": ["HSE06 single point (30 atoms, 32 k-points): 25 s on 16 vCPUs (AMD EPYC).", "r²SCAN+SOC single point with band energies (30 atoms, 32 k-points, with a search for the band edges over many further k-points): 19 s on 16 vCPUs (AMD EPYC).", "Together these used 12 vCPU-minutes.", "Of these, the runs added for a study of the band edges with spin–orbit coupling (methods run: r²SCAN+SOC) used 5.1 vCPU-minutes.", "A calculation may also rest on runs that weren't added for it."]}}